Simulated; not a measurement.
{"formula": "AgZn2AlTe4", "space_group": "I-42m", "property": "Raman spectrum", "method": {"name": "harmonic modes at Γ, from force constants by displacements in r²SCAN+rVV10, and Born charges and Raman tensors by perturbation theory in r²SCAN, with Placzek's formula for a powder's areas at 532 nm and 300 K, off resonance", "program": "The DFT code, with our own scripts for the modes, their symmetries and their areas", "known_error": "In our tests on 40 insulators, half of 110 measured Raman lines were met within 1.4%, and nine in ten within 7%; the line of largest area was the one that is measured strongest in 8 of 10 crystals (whose spectra we took from memory), and no efficiency was set against a measured one."}, "notes": ["Strongest means of largest area. Widths aren't calculated, and a narrow line may stand taller.", "Only a few kinds of bond are examined in naming a mode's motion, so it may also stretch others.", "The values leave out spin–orbit coupling.", "The remaining notes are on the crystal's structure and ground state.", "r²SCAN+rVV10 puts Cu's and Ag's filled d levels too high, so such a compound's gap is typically 0.6 to 1.1 eV too narrow, and can close.", "With spin–orbit coupling a gap in r²SCAN+rVV10 is usually too narrow, so it needn't be nearer the real one than the gap without."], "caution": "Some of these results are doubtful; see the notes after them.", "values": {"lines_allowed_by_symmetry": 14, "strongest_line_cm-1": 131, "strongest_line_percent_of_area": 47, "strongest_line_efficiency_1e-9_per_cm_per_sr": 740, "total_efficiency_1e-9_per_cm_per_sr": 1600, "lines": [{"frequency_cm-1": 42, "symmetry": "E", "area_percent_of_strongest": null, "kinetic_energy_and_motion": "Te 46%, Ag 35%, Zn 19%"}, {"frequency_cm-1": 63, "symmetry": "B2", "area_percent_of_strongest": 12, "kinetic_energy_and_motion": "Ag 53%, Te 39%"}, {"frequency_cm-1": 64, "symmetry": "B1", "area_percent_of_strongest": 7, "kinetic_energy_and_motion": "Zn 57%, Te 43%"}, {"frequency_cm-1": 77, "symmetry": "E", "area_percent_of_strongest": 4, "kinetic_energy_and_motion": "Te 65%, Zn 26%"}, {"frequency_cm-1": 130, "symmetry": "E", "area_percent_of_strongest": 33, "kinetic_energy_and_motion": "Ag 48%, Te 36%"}, {"frequency_cm-1": 131, "symmetry": "A1", "area_percent_of_strongest": 100, "kinetic_energy_and_motion": "Te 100%"}, {"frequency_cm-1": 143, "symmetry": "B2", "area_percent_of_strongest": 16, "kinetic_energy_and_motion": "Te 64%, Ag 33%"}, {"frequency_cm-1": 148, "symmetry": "A1", "area_percent_of_strongest": 31, "kinetic_energy_and_motion": "Te 100%"}, {"frequency_cm-1": 170, "symmetry": "E", "area_percent_of_strongest": 7, "kinetic_energy_and_motion": "Zn 65%, Te 33%; stretches Zn–Te"}, {"frequency_cm-1": 174, "symmetry": "B2", "area_percent_of_strongest": "<1", "kinetic_energy_and_motion": "Zn 79%, Te 21%; stretches Zn–Te"}, {"frequency_cm-1": 174, "symmetry": "B1", "area_percent_of_strongest": "<1", "kinetic_energy_and_motion": "Te 57%, Zn 43%; stretches Zn–Te"}, {"frequency_cm-1": 175, "symmetry": "E", "area_percent_of_strongest": 3, "kinetic_energy_and_motion": "Zn 58%, Te 42%; stretches Zn–Te"}, {"frequency_cm-1": 306, "symmetry": "E", "area_percent_of_strongest": 1, "kinetic_energy_and_motion": "Al 88%; stretches Al–Te"}, {"frequency_cm-1": 317, "symmetry": "B2", "area_percent_of_strongest": "<1", "kinetic_energy_and_motion": "Al 88%; stretches Al–Te"}], "optical_modes_by_where_symmetry_allows_them": {"Raman": "2A1 + 2B1", "Raman and infrared": "4B2 + 6E", "neither Raman nor infrared": "A2"}, "mean_electronic_permittivity": 7.81}, "structure": {"cell": {"a": 6.202, "c": 12.129}, "sites": [["Ag", "2a", 0, 0, 0], ["Zn", "4d", 0, 0.5, 0.25], ["Al", "2b", 0, 0, 0.5], ["Te", "8i", 0.2406, 0.2406, 0.3719]], "relaxed_in": "r²SCAN+rVV10", "starting_structure": "a calculated one, made by putting other elements into a structure from the Materials Project or the Crystallography Open Database and relaxing it with the learned potential PET-OMat"}, "ground_state": {"method": "r²SCAN+rVV10", "program": "dft", "energy_above_hull_meV_per_atom": 5, "magnetic_order": "none"}, "notes_on_the_results": {"notes": ["Its lines under 50 cm⁻¹ aren't counted among the strongest, in the shares or in the efficiencies. They lie close to the laser's own line, and their areas go nearly as the inverse square of an unsure frequency. As calculated, and in percent of the strongest line above 50 cm⁻¹, the area is 2 at 42 cm⁻¹.", "A spectrum might not resolve the strongest and the line at 129.8 cm⁻¹. As one line, they would have an efficiency of 980 × 10⁻⁹ per cm and steradian, but only vibrations that symmetry makes equal count as one line here.", "In the vibration at 131 cm⁻¹, with the largest move of an atom taken as 0.1 Å, the first-order changes of length include +0.03 Å for Al–Te (2.62 Å long), +0.03 Å for Zn–Te (2.65 Å long) and −0.10 Å for Ag–Te (2.76 Å long).", "With a least direct gap of only 1.62 eV in r²SCAN+rVV10, the Raman strengths are rough, and in our test a gap of 1.2 eV gave ZnO the wrong strongest line. They grow fast as a gap narrows, so any error in the gap shows in them, and a laser of 2.33 eV that is near the real gap, or above it, gives other strengths, by resonance.", "Polar modes are given at their transverse frequencies, with only the Raman area that is scattered within about 15 cm⁻¹ of those. Their longitudinal and oblique waves scatter at other frequencies, up to 330 cm⁻¹, and are left out of the lines, the total and the shares.", "A separate calculation of its harmonic spectrum, by frozen waves, found no imaginary mode at its own wavevectors."]}, "run_times": {"this_property": ["r²SCAN+rVV10 finite-difference Γ-point phonons with their ground state (8 atoms, 75 k-points): 6 s on one H100 GPU.", "r²SCAN DFPT permittivity and Born charges with their ground state (8 atoms, 75 k-points, 7×7×7 k-mesh for the density and further k-points of its own for the field's response): 39 s on 16 vCPUs (AMD EPYC).", "r²SCAN DFPT Raman tensors and χ⁽²⁾ with their ground state (8 atoms, 4×4×4 k-mesh, 7×7×7 k-mesh for the density and further k-points of its own for the field's response): 8.3 min on 16 vCPUs (AMD EPYC).", "Together these used 2.4 vCPU-hours and 6 s of an H100."]}}